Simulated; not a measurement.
{"formula": "Sc7GaS5", "space_group": "Cmcm", "property": "electric field gradients and quadrupole couplings", "method": {"name": "r²SCAN", "program": "dft", "known_error": "In our tests on 74 crystals, 83 quadrupole couplings of various elements lay typically 10% from the measured ones, and within 25% four times in five, though small ones can be far off."}, "notes": ["The gradients are for atoms at rest. Vzz is the tensor's principal value of largest size. A coupling is the size of eQVzz/h, for the isotope's tabulated quadrupole moment Q (Stone, IAEA, INDC(NDS)-0833, 2021). A site's number counts its element's sites in the structure's order."], "values": {"sites": {"Sc1": {"Vzz_1e21_V_per_m2": -1.26, "asymmetry": 0.75, "isotope": "45Sc", "quadrupole_coupling_size_MHz": 6.71, "highest_NQR_line_MHz": 1.35}, "Sc2": {"Vzz_1e21_V_per_m2": 0.89, "asymmetry": 0.5, "isotope": "45Sc", "quadrupole_coupling_size_MHz": 4.72, "highest_NQR_line_MHz": 0.985}, "Sc3": {"Vzz_1e21_V_per_m2": -1.38, "asymmetry": 0.05, "isotope": "45Sc", "quadrupole_coupling_size_MHz": 7.32, "highest_NQR_line_MHz": 1.57}, "Sc4": {"Vzz_1e21_V_per_m2": -0.9, "asymmetry": 0.27, "isotope": "45Sc", "quadrupole_coupling_size_MHz": 4.79, "highest_NQR_line_MHz": 1.02}, "Ga": {"Vzz_1e21_V_per_m2": 3.28, "asymmetry": 0.73, "Vzz_axis": "along a", "isotope": "69Ga", "quadrupole_coupling_size_MHz": 13.6, "highest_NQR_line_MHz": 7.35}, "S1": {"Vzz_1e21_V_per_m2": 0.69, "asymmetry": 0.28, "isotope": "33S", "quadrupole_coupling_size_MHz": 1.16, "highest_NQR_line_MHz": 0.588}, "S2": {"Vzz_1e21_V_per_m2": -0.7, "asymmetry": 0.41, "isotope": "33S", "quadrupole_coupling_size_MHz": 1.17, "highest_NQR_line_MHz": 0.602}, "S3": {"Vzz_1e21_V_per_m2": -0.89, "asymmetry": 0.06, "isotope": "33S", "quadrupole_coupling_size_MHz": 1.5, "highest_NQR_line_MHz": 0.749}}}, "structure": {"cell": {"a": 3.651, "b": 12.184, "c": 21.807}, "sites": [["Sc", "4c", 0, 0.4789, 0.25], ["Sc", "8f", 0, 0.0921, 0.6127], ["Sc", "8f", 0, 0.1826, 0.177], ["Sc", "8f", 0, 0.3607, 0.5359], ["Ga", "4c", 0, 0.8077, 0.25], ["S", "4a", 0, 0, 0], ["S", "8f", 0, 0.275, 0.0723], ["S", "8f", 0, 0.4516, 0.6412]], "relaxed_in": "r²SCAN", "starting_structure": "a calculated one from the Alexandria database"}, "ground_state": {"method": "r²SCAN", "program": "dft", "energy_above_hull_meV_per_atom": 5, "magnetic_order": "none"}, "notes_on_the_results": {"notes": ["By Löwdin's projections, Ga's p orbital along the axis of Vzz holds 0.86 electrons, and the two across it 1.04 each on average. These counts move charge from anions to cations, so they compare only between sites with like neighbours, and to about 0.03 electron. In our tests an imbalance of under 0.2 electron followed the gradient poorly.", "At Sc1, Sc2, Sc3, Sc4, S1, S2 and S3, a coarser mesh of k-points may change the gradient by up to a quarter, or by 0.04 × 10²¹ V/m² where it is small."]}, "run_times": {"this_property": ["r²SCAN single point with electric field gradients, 2 runs (26 atoms): 23 s (160 k-points) and 32 s (300 k-points) on 16 vCPUs (AMD EPYC).", "r²SCAN single point (26 atoms, 216 k-points): 37 s on 16 vCPUs (AMD EPYC).", "Together these used 25 vCPU-minutes."]}}